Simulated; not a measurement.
{"formula": "Nd2CuO4", "space_group": "I4/mmm", "property": "the phonon spectrum, its stability, and the vibrational entropy and zero-point energy", "method": {"name": "harmonic phonons, starting from the crystal as relaxed in r²SCAN+U (U = 3 eV on Cu)", "program": "dft", "settings": {"functional": "r2SCAN+U"}, "run_in": "r²SCAN+U", "as_run": ["Harmonic phonons with r²SCAN+U, by frozen waves at 5 distinct wavevectors, interpolated by phonopy from a superlattice that is at least 7 Å across. With its moments it has less symmetry than is printed, which can split modes. The LO–TO splitting is from Born charges and ε∞ found by perturbation theory with PBEsol+U, on the crystal as relaxed in that."], "by_quantity": ["standard entropy: r²SCAN+U, harmonic, at 298 K", "heat capacity: r²SCAN+U, harmonic, at constant volume, at 298 K", "highest phonon at Γ without LO–TO splitting: r²SCAN+U, harmonic"], "in_general": "Force constants come from frozen waves, after relaxing the crystal again if the functional is another, and the LO–TO splitting from Born charges. Anharmonicity is left out, so a structure that heat keeps stable can have imaginary modes. Soft modes depend strongly on the cell, and therefore on the functional. Nine in ten simple crystals' entropies lie within 6% of measured ones (76 tests; CRC Handbook; Robie and Hemingway, 1995). The DFT code gives the forces and Born charges. Our own scripts find the force constants and frequencies at the calculated wavevectors. phonopy interpolates between them, and the scripts sum over its modes.", "caveats": ["Our PAW files hold the 4f electrons of Nd in the core, as those of a trivalent ion, so its 4f moments and levels are left out unless a method treats that shell by name."]}, "structure": {"cell": {"a": 3.957, "c": 12.247}, "sites": [["Nd", "4e", 0, 0, 0.351], ["Cu", "2a", 0, 0, 0], ["O", "4c", 0, 0.5, 0], ["O", "4d", 0, 0.5, 0.25]], "relaxed_in": "r²SCAN+U (U = 3 eV on Cu)", "starting_structure": "a measured one from the Crystallography Open Database"}, "values": {"has_no_imaginary_phonon_by_r²SCAN+U": true, "lowest_optical_phonon_at_Γ_(negative_if_imaginary)_by_r²SCAN+U_in_cm⁻¹": 123, "highest_phonon_at_Γ_without_the_LO_shift_by_r²SCAN+U_in_cm⁻¹": 513, "lowest_phonon_among_the_waves_that_double_the_cell_(negative_if_imaginary)_by_r²SCAN+U_in_cm⁻¹": 54, "most_imaginary_phonon_(negative_or_0_if_there_is_none)_by_r²SCAN+U_in_cm⁻¹": 0, "top_of_the_phonon_spectrum_by_r²SCAN+U_in_cm⁻¹": 593, "mean_phonon_frequency_by_r²SCAN+U_in_cm⁻¹": 290, "ratio_of_the_lowest_phonon_gap's_upper_edge_to_its_lower_(1_if_there_is_no_gap)_by_r²SCAN+U": 1, "zero-point_energy_by_r²SCAN+U_in_meV_per_atom": 54.0, "vibrational_entropy_at_298_K_by_r²SCAN+U_in_J/(K·mol_of_atoms)": 23.0, "harmonic_heat_capacity_at_298_K_by_r²SCAN+U_in_J/(K·mol_of_atoms)": 20.7}, "notes_on_the_results": {"notes": ["Harmonic phonons with r²SCAN+U, by frozen waves at 5 distinct wavevectors, interpolated by phonopy from a superlattice that is at least 7 Å across. With its moments it has less symmetry than is printed, which can split modes. The LO–TO splitting is from Born charges and ε∞ found by perturbation theory with PBEsol+U, on the crystal as relaxed in that.", "Stability: no mode is imaginary at the wavevectors that were calculated, and the interpolation finds none between them, though it can miss a weak instability to a uniform strain.", "At Γ the optical modes are at 123 (×2), 124 (×2), 136, 230, 271, 273, 289 (×2), 347, 362 (×2), 493, 493, 511 (×2) and 513 cm⁻¹. That is without the field of a longitudinal wave, with which the highest is 566 cm⁻¹. The whole spectrum's top is 593 cm⁻¹.", "On the zone's boundary, where a wave doubles the cell, the lowest mode at each point is 54 cm⁻¹ at q = (0, 0, 1), 74 cm⁻¹ at q = (1/2, 1/2, 0) and 99 cm⁻¹ at q = (1/2, 0, 1/2). The softest has 91% of its kinetic energy on Nd, and moves the atoms mostly perpendicular to c. Here q is in the reciprocal axes of the conventional cell.", "The spectrum has no gap wider than 6 cm⁻¹.", "The mean frequency is 290 cm⁻¹. By element it is 146 for Nd, 207 for Cu and 383 for O. At 298 K the root-mean-square displacement along one axis, averaged over all directions, is 0.068 Å for Nd, 0.068 Å for Cu and 0.084 Å for O. On a superlattice under 10 Å across they may be off by 5% or more, since it has few of the long waves on which they rest.", "The zero-point energy is 54.0 meV per atom, and the vibrational free energy, with it, is 21 meV per atom at 298 K, −78 at 600 K and −266 at 1000 K. At 298 K the entropy is 23.0 and the heat capacity at constant volume 20.7 J/(K·mol of atoms), which is 83% of 3R. These leave out anharmonicity, thermal expansion and the spins' part.", "Dispersion: every mode's frequency in cm⁻¹ along three lines from Γ, in the reciprocal axes of the conventional cell, up to the wave that doubles the primitive cell. A point with * is interpolated. At ζ = 0 the modes have the field of a long wave along that line. On a superlattice under 10 Å across, a low mode with * can be off by half or more, as one was in HfVGe. The moments make some equivalent directions unlike. Each line is only one of those, and its indices don't say how it lies beside the spins' layers.", "Along (ζ, 0, 0), ζ = 0: 0 (×3), 123, 124 (×2), 133, 136, 230, 271, 273, 289, 332, 347, 362, 410, 493, 511 (×2), 513, 566; ζ = 1/4*: 39, 76, 119, 119, 129, 151, 166, 179, 209, 257, 287, 288, 327, 358, 386, 458, 464, 482, 493, 522, 546; ζ = 1/2*: 81, 104, 107, 125, 141, 181, 182, 202, 230, 233, 282, 303, 320, 395, 410, 443, 443, 470, 492, 520, 532; ζ = 3/4*: 79, 83, 106, 111, 137, 153, 168, 182, 193, 203, 293, 317, 320, 383, 384, 454, 480, 484, 494, 514, 534; ζ = 1: 54 (×2), 85 (×2), 123, 134, 140 (×2), 172, 200, 301 (×2), 354 (×2), 387, 419, 492 (×2), 512 (×2), 566.", "Along (ζ, ζ, 0), ζ = 0: as above; ζ = 1/8*: 22, 48, 98, 120, 135, 141, 150, 156, 217, 269, 276, 277, 341, 347, 368, 445, 474, 484, 491, 528, 565; ζ = 1/4*: 46, 85, 131, 144, 159, 160, 170, 200, 215, 252, 265, 279, 323, 372, 374, 425, 433, 434, 508, 553, 567; ζ = 3/8*: 78, 108, 136, 139, 151, 168, 180, 198, 257, 258, 264, 278, 317, 357, 358, 371, 380, 389, 545, 575, 582; ζ = 1/2: 74, 101, 126, 130, 153, 177, 188, 197, 251, 276, 277, 283, 317, 319, 342, 342, 355, 394, 551, 583, 593.", "Along (0, 0, ζ), ζ = 0: 0 (×3), 123 (×2), 124 (×2), 143, 230, 273, 289 (×2), 347, 362 (×2), 412, 493 (×2), 511 (×2), 556; ζ = 1/4*: 17 (×2), 40, 114 (×2), 131 (×2), 142, 227, 255, 291 (×2), 357, 361 (×2), 413, 493 (×2), 511 (×2), 558; ζ = 1/2*: 33 (×2), 76, 103 (×2), 136 (×2), 141, 218, 219, 295 (×2), 358 (×2), 373, 415, 492 (×2), 511 (×2), 561; ζ = 3/4*: 47 (×2), 92 (×2), 106, 139 (×3), 186, 206, 299 (×2), 355 (×2), 384, 418, 492 (×2), 511 (×2), 564; ζ = 1: 54 (×2), 85 (×2), 123, 134, 140 (×2), 172, 200, 301 (×2), 354 (×2), 387, 419, 492 (×2), 512 (×2), 566."]}, "run_times": {"this_calculation": ["r²SCAN+U single point, 36 runs (spin-polarised): from 31 s (14 atoms, 256 k-points) to 4.3 min (28 atoms, 128 k-points) on 16 vCPUs, summing to 66 min.", "PBEsol+U single point, 6 runs (14 atoms, spin-polarised): from 8 s (36 k-points, light settings) to 29 s (256 k-points) on 4 vCPUs (AMD EPYC), summing to 1.8 min.", "PBEsol+U search for the lowest filling of the orbitals, 2 runs (14 atoms, 3×3×3 k-mesh, spin-polarised, light settings): 7 to 14 s each on 4 vCPUs (AMD EPYC).", "PBEsol+U relaxation (14 atoms, 120 k-points, spin-polarised, 7 steps): 54 s on 16 vCPUs (Intel Xeon).", "PBEsol+U single point with band energies, 3 runs (14 atoms, 200 k-points, spin-polarised): from 8 s (bands at 44 k-points) to 16 s (bands at 128 k-points) on 16 vCPUs, summing to 36 s.", "PBEsol+U DFPT permittivity and Born charges with their ground state (14 atoms, 200 k-points, 800-point k-mesh for the field's response in a reduced basis, spin-polarised): 2.6 min on 16 vCPUs (AMD EPYC).", "phonopy, phonon spectrum and thermal properties from given force constants (7 atoms): 2 s on 4 vCPUs (Intel Xeon).", "phonopy, phonon dispersion from given force constants (7 atoms): 1 s on 4 vCPUs (Intel Xeon).", "Together these used 19 vCPU-hours."]}}